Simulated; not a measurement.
{"material": "amorphous Ba₀.₇Al₀.₃O₁.₁₅ on GaN", "family": "amorphous insulators on GaN and silicon carbide", "design": {"channel": "GaN", "host": "Ba", "guest": "Al", "share": 0.3, "nitrogen": 0}, "what": "one cell of amorphous Ba₀.₇Al₀.₃O₁.₁₅", "formula": "Al14Ba32O53", "method": "Quenched from the melt with the learned potential PET-MAD, which also gave the vibrations, and relaxed with its cell in r²SCAN (our DFT code). The gap with vibrations is from one snapshot, so its difference from the gap at rest is noisy. A gap is at Γ. It passes over one filled level for every 20 anions, and up to as many empty ones that are spread over fewer than ten atoms. The number of empty levels that are passed over is 0 in r²SCAN, 0 in HSE06, and in dielectric-dependent PBE0 0 at rest and 1 in the snapshot. So those four gaps may not all end on the same level. With no empty level passed over in each, and the same filled ones, the gaps would be 2.54, 3.46, 4.67 and 4.38 eV. Our DFT code is version 0.2.0, and VASP is version 6.6.1, in our patched build r10. PET-MAD gives forces in two ways, as the gradient of its energy and by a quicker direct prediction, which needn't agree with it. This cell was quenched with the gradient, and the glasses in the method's own check against measurements with the direct forces. The optical permittivity is from r²SCAN in VASP.", "check_against_measurements": {"summary": "Barriers for holes were compared with 18 photoemission values from three groups, mostly of simple oxides on GaN. A change of insulator within one group's values was 0.63 eV off, against 1.03 eV for predicting no change, but among the metal oxides alone it was hardly better than predicting no change. Barriers for electrons failed the same check (1.6 eV off, no better than no change), and oxynitrides, the interface's own dipole and the other properties are unchecked.", "properties": {"barrier for holes": {"bar": "missed, with an error in a change of 0.63 eV, where 0.5 was allowed and predicting no change gives 1.03", "least_change_taken_as_resolved": "0.65 eV"}}, "failed": {"barrier for electrons": "an error in a change of 1.63 eV, against a bar of 0.50 and 1.60 for predicting no change"}}, "known_limit": "Against 12 measured cases on GaN and SiC, ten of this method's conduction edges were within about 0.8 eV, as often high as low. MgO's was about 3 eV too low, and that of an oxide of Al and Ti 1.5 eV too high. So a change in the barrier for electrons between insulators was no better than predicting none.", "caveats": ["By our own rule, a cell is partly crystallised if its cations' strongest Bragg peak is over half a perfect crystal's. Glassy ones have 0.15 to 0.4 of it, and some lie between.", "The hybrid's gaps of these glasses can miss those of real films by about 2 eV either way. Silica's is 9.9 eV against a measured 8.9 (Afanas'ev and Stesmans, 2000), and MgO's barriers on GaN are 2.3 eV for holes and 0.1 for electrons, against a measured 1.2 and 2.8 (Supardan and colleagues, 2019)."], "quench_ps": 13.8, "partly_crystallised": false, "density_g_cm3": 4.711, "optical_permittivity_zz": 3.229, "gap_ev": {"r2scan": 2.543, "hse06": 3.459, "dielectric_dependent_pbe0": 4.672, "dielectric_dependent_pbe0_with_vibrations": null}, "cations": {"Al": {"anions_around": 4.0, "median_bond_angstrom": 1.773}, "Ba": {"anions_around": 5.719, "median_bond_angstrom": 2.723}}, "largest_force_left_ev_angstrom": 0.021, "structure_from_learned_potential": {"lattice_angstrom": [[12.6, 0.0, 0.0], [0.0, 12.6, 0.0], [0.0, 0.0, 12.6]], "sites_fractional": [["O", 0.6275, 0.2612, 0.6015], ["Al", 0.1738, 0.7912, 0.4019], ["Ba", 0.909, 0.8676, 0.2884], ["Al", 0.8458, 0.1849, 0.3439], ["Ba", 0.3213, 0.7533, 0.1643], ["O", 0.9317, 0.6499, 0.9429], ["Ba", 0.5828, 0.3158, 0.793], ["Al", 0.1682, 0.9654, 0.194], ["Al", 0.3104, 0.1423, 0.5874], ["Ba", 0.6437, 0.0791, 0.1926], ["O", 0.0894, 0.4233, 0.3716], ["O", 0.1972, 0.8652, 0.2876], ["Ba", 0.345, 0.0375, 0.0263], ["Ba", 0.7373, 0.4228, 0.5314], ["O", 0.042, 0.0102, 0.2302], ["O", 0.275, 0.049, 0.685], ["O", 0.8461, 0.2059, 0.2041], ["O", 0.52, 0.7475, 0.6414], ["Ba", 0.0353, 0.5897, 0.4944], ["O", 0.2003, 0.9075, 0.0711], ["Ba", 0.6922, 0.3694, 0.2282], ["Al", 0.5183, 0.593, 0.057], ["O", 0.8406, 0.596, 0.5885], ["O", 0.6662, 0.9236, 0.0484], ["O", 0.2956, 0.2306, 0.944], ["Ba", 0.0819, 0.7867, 0.9374], ["O", 0.2364, 0.1376, 0.467], ["Ba", 0.6348, 0.7814, 0.2461], ["O", 0.0517, 0.7081, 0.7187], ["Ba", 0.064, 0.2114, 0.2187], ["O", 0.7569, 0.8475, 0.4449], ["O", 0.5197, 0.2337, 0.205], ["Ba", 0.9524, 0.5738, 0.1179], ["O", 0.8084, 0.4444, 0.0626], ["Ba", 0.4513, 0.9287, 0.7065], ["O", 0.8799, 0.1185, 0.8144], ["O", 0.8326, 0.732, 0.1671], ["Al", 0.2435, 0.5677, 0.9893], ["Ba", 0.351, 0.2304, 0.3052], ["Ba", 0.4509, 0.6488, 0.7995], ["O", 0.1407, 0.5099, 0.6616], ["Ba", 0.1434, 0.142, 0.8247], ["Ba", 0.6481, 0.6891, 0.515], ["O", 0.3934, 0.4659, 0.3653], ["Ba", 0.9218, 0.5395, 0.7812], ["O", 0.2718, 0.8454, 0.4869], ["Al", 0.6953, 0.9735, 0.4343], ["O", 0.6133, 0.4997, 0.3986], ["O", 0.7727, 0.2875, 0.4013], ["Al", 0.5029, 0.5427, 0.3213], ["O", 0.2096, 0.6095, 0.8617], ["O", 0.6492, 0.3051, 0.9936], ["Ba", 0.3853, 0.9654, 0.37], ["O", 0.4888, 0.681, 0.3461], ["O", 0.1973, 0.6573, 0.3811], ["O", 0.4455, 0.1263, 0.5431], ["O", 0.6003, 0.5248, 0.967], ["O", 0.6619, 0.0353, 0.556], ["O", 0.2228, 0.4327, 0.9844], ["Al", 0.5379, 0.8674, 0.0303], ["O", 0.0756, 0.2528, 0.0079], ["O", 0.2774, 0.7086, 0.689], ["O", 0.5539, 0.7275, 0.0545], ["O", 0.9673, 0.1857, 0.418], ["O", 0.7908, 0.056, 0.3692], ["Ba", 0.3596, 0.6565, 0.5148], ["Ba", 0.11, 0.3107, 0.5167], ["Ba", 0.076, 0.0226, 0.4457], ["Ba", 0.7667, 0.7476, 0.9762], ["O", 0.5884, 0.9595, 0.3471], ["Al", 0.205, 0.3026, 0.0257], ["Ba", 0.4536, 0.3651, 0.5352], ["O", 0.7613, 0.4182, 0.8357], ["Al", 0.7089, 0.4332, 0.9654], ["O", 0.5264, 0.528, 0.1814], ["Al", 0.572, 0.1322, 0.6055], ["O", 0.489, 0.8979, 0.9042], ["Al", 0.9369, 0.9935, 0.7798], ["Ba", 0.2784, 0.403, 0.781], ["O", 0.1704, 0.635, 0.0856], ["Ba", 0.8297, 0.1491, 0.5947], ["O", 0.4557, 0.4629, 0.7087], ["Ba", 0.8839, 0.8033, 0.6185], ["O", 0.8409, 0.893, 0.8051], ["O", 0.246, 0.3066, 0.1596], ["O", 0.4612, 0.9117, 0.1386], ["O", 0.5612, 0.1051, 0.742], ["Ba", 0.455, 0.3463, 0.0582], ["O", 0.3834, 0.5866, 0.0146], ["O", 0.2867, 0.2735, 0.6305], ["O", 0.0437, 0.8082, 0.4548], ["Ba", 0.2234, 0.499, 0.2544], ["Ba", 0.1623, 0.8775, 0.6593], ["Al", 0.1686, 0.6317, 0.7295], ["O", 0.0625, 0.9673, 0.8357], ["Ba", 0.6924, 0.0183, 0.8645], ["O", 0.2626, 0.0678, 0.218], ["O", 0.9641, 0.0001, 0.6378], ["Ba", 0.8731, 0.249, 0.9904]]}, "structure_after_r2scan": {"lattice_angstrom": [[12.398, 0.008, -0.143], [0.008, 12.889, -0.217], [-0.143, -0.217, 12.402]], "sites_fractional": [["O", 0.6326, 0.2531, 0.6065], ["Al", 0.1877, 0.7996, 0.409], ["Ba", 0.9111, 0.8646, 0.2976], ["Al", 0.8458, 0.1781, 0.3469], ["Ba", 0.3167, 0.7541, 0.1671], ["O", 0.9264, 0.6483, 0.9442], ["Ba", 0.5811, 0.3176, 0.7943], ["Al", 0.1635, 0.9623, 0.1955], ["Al", 0.3091, 0.1512, 0.579], ["Ba", 0.6434, 0.07, 0.1888], ["O", 0.0834, 0.4414, 0.3753], ["O", 0.2034, 0.8777, 0.2981], ["Ba", 0.3262, 0.0303, 0.0153], ["Ba", 0.7446, 0.4165, 0.5405], ["O", 0.0347, 0.0028, 0.2307], ["O", 0.2626, 0.0568, 0.6648], ["O", 0.8368, 0.1927, 0.2048], ["O", 0.5316, 0.7487, 0.649], ["Ba", 0.0389, 0.6009, 0.4928], ["O", 0.194, 0.8944, 0.0754], ["Ba", 0.6969, 0.3609, 0.2285], ["Al", 0.5185, 0.5888, 0.0578], ["O", 0.8461, 0.5937, 0.5902], ["O", 0.6562, 0.9131, 0.0377], ["O", 0.2911, 0.2415, 0.9371], ["Ba", 0.0689, 0.792, 0.9365], ["O", 0.2359, 0.1543, 0.4543], ["Ba", 0.6307, 0.7797, 0.2473], ["O", 0.0546, 0.712, 0.7244], ["Ba", 0.0604, 0.1977, 0.2089], ["O", 0.7573, 0.8449, 0.4476], ["O", 0.5201, 0.2235, 0.1992], ["Ba", 0.9543, 0.5779, 0.1236], ["O", 0.8153, 0.444, 0.0713], ["Ba", 0.4448, 0.9243, 0.6873], ["O", 0.8726, 0.1134, 0.8157], ["O", 0.8264, 0.7319, 0.1715], ["Al", 0.2379, 0.5632, 0.9899], ["Ba", 0.3475, 0.2315, 0.2964], ["Ba", 0.4532, 0.6606, 0.8088], ["O", 0.1427, 0.5164, 0.6606], ["Ba", 0.142, 0.1545, 0.8084], ["Ba", 0.6579, 0.6813, 0.5173], ["O", 0.3977, 0.4633, 0.3589], ["Ba", 0.9311, 0.5369, 0.7825], ["O", 0.2929, 0.8507, 0.4951], ["Al", 0.6973, 0.9694, 0.4391], ["O", 0.6191, 0.4895, 0.4045], ["O", 0.7745, 0.2801, 0.4077], ["Al", 0.5115, 0.5368, 0.3221], ["O", 0.2177, 0.6149, 0.8635], ["O", 0.6427, 0.3242, 0.9957], ["Ba", 0.388, 0.9769, 0.3674], ["O", 0.5022, 0.6713, 0.3542], ["O", 0.2088, 0.6694, 0.3756], ["O", 0.4451, 0.1276, 0.5378], ["O", 0.6174, 0.5448, 0.9668], ["O", 0.6594, 0.0289, 0.5639], ["O", 0.1936, 0.4356, 0.9763], ["Al", 0.5233, 0.8629, 0.0248], ["O", 0.0685, 0.2462, 0.9992], ["O", 0.2807, 0.7123, 0.6891], ["O", 0.5307, 0.7259, 0.0558], ["O", 0.9741, 0.1867, 0.415], ["O", 0.7957, 0.0522, 0.382], ["Ba", 0.3688, 0.6553, 0.5168], ["Ba", 0.1071, 0.3212, 0.5114], ["Ba", 0.0809, 0.0287, 0.4531], ["Ba", 0.7543, 0.7353, 0.9771], ["O", 0.5908, 0.9568, 0.3453], ["Al", 0.1939, 0.3079, 0.0187], ["Ba", 0.4599, 0.3639, 0.5292], ["O", 0.7701, 0.4137, 0.8397], ["Al", 0.7147, 0.4418, 0.9692], ["O", 0.5372, 0.5252, 0.1809], ["Al", 0.5708, 0.1297, 0.6097], ["O", 0.4705, 0.8835, 0.8946], ["Al", 0.9428, 0.9952, 0.7867], ["Ba", 0.2851, 0.4123, 0.7796], ["O", 0.1709, 0.633, 0.0904], ["Ba", 0.83, 0.1457, 0.5986], ["O", 0.4631, 0.4682, 0.7006], ["Ba", 0.8884, 0.8036, 0.6246], ["O", 0.8561, 0.8894, 0.8133], ["O", 0.2374, 0.3128, 0.155], ["O", 0.4505, 0.9176, 0.1326], ["O", 0.5534, 0.1049, 0.7464], ["Ba", 0.4492, 0.3432, 0.0603], ["O", 0.3827, 0.5611, 0.0148], ["O", 0.2893, 0.2787, 0.6308], ["O", 0.0578, 0.8154, 0.4659], ["Ba", 0.2221, 0.5007, 0.2533], ["Ba", 0.1643, 0.8797, 0.6646], ["Al", 0.1732, 0.6371, 0.7311], ["O", 0.0742, 0.9789, 0.8424], ["Ba", 0.6871, 0.9989, 0.8539], ["O", 0.2509, 0.0712, 0.207], ["O", 0.9673, 0.9976, 0.643], ["Ba", 0.8645, 0.2489, 0.9827]]}, "notes_on_the_results": {"why_null": "Values of dielectric_dependent_pbe0_with_vibrations that aren't known to be sound are left out."}, "run_times": ["r²SCAN and HSE06 on the channel's crystal in our DFT code (4 atoms): 11 s on 16 vCPUs (Intel Xeon).", "melt and quench of the insulator on the channel with PET-MAD, 10 runs (278 atoms): 665 to 1,303 s each on 16 vCPUs (AMD EPYC, Intel Xeon).", "r²SCAN relaxation of the stack in our DFT code, 10 runs (368 atoms): 548 to 1,265 s each on 16 vCPUs (AMD EPYC, Intel Xeon).", "melt, quench and vibrations of the glass with PET-MAD, on its energy's gradient, 6 runs (99 atoms): 2,522 to 2,604 s each on 4 vCPUs (AMD EPYC).", "r²SCAN relaxation of the glass in our DFT code, 6 runs (99 atoms): 141 to 354 s each on 16 vCPUs (AMD EPYC, Intel Xeon).", "levels of the glass in our DFT code, once with HSE06 and twice with dielectric-dependent PBE0, 6 runs (99 atoms): 276 to 429 s each on 16 vCPUs (AMD EPYC, Intel Xeon)."]}